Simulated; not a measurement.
{"series": "The size of Re on a site of Co in metals", "what_changes": "the host", "about": "These values are gathered from the members' own records, and the series may have further members that aren't given here. A pair of members is compared in the methods that have both. The methods disagree on it if two put it in opposite orders, each by more than any stated margin, and it's otherwise too close to tell if one is within that margin. Signs are counted likewise. A percentage is null where the mean size is within the margin. Agreement between methods doesn't show that they're right.", "quantities": [{"quantity": "the relaxation volume, in Å³", "methods_and_checks": ["Plane-wave PAW DFT, from supercells' stresses, with each method on its own lattice. On about 4×4×4 k-points the main method (PBEsol, or RPBE in Fe, Co and Ni) missed 63 measured volumes of solutes and vacancies in elemental metals by just over 25% of their mean size on average, with every clear sign right, which narrowly fails a mark that was set beforehand. It was worst in iron and for both vacancies that were checked, whose contractions came out about twice the measured ones. No compound was checked. The series' departures from straight lines depend on the k-mesh, and are unsure."], "members": [{"member": "B20 CoSi", "PBEsol": 8.3, "r²SCAN": 9.6, "RPBE": 8.5}, {"member": "fluorite-type CoSi2", "PBEsol": 9.5, "r²SCAN": 9.5, "RPBE": 9.8}], "agreement": {"margin": 0.7, "all methods": {"on_each_member's_sign": {"agree": 2, "disagree": 0}, "on_each_pair's_order": {"agree": 0, "disagree": 0, "too_close_to_tell": 1}}, "r²SCAN against PBEsol": {"on_each_member's_sign": {"agree": 2, "disagree": 0}, "on_each_pair's_order": {"agree": 0, "disagree": 0, "too_close_to_tell": 1}, "mean_difference": 0.65, "mean_absolute_difference_as_percent_of_the_mean_size": 7.3, "mean_absolute_difference_in_changes_between_members_as_percent_of_their_mean_size": 108.3}, "RPBE against PBEsol": {"on_each_member's_sign": {"agree": 2, "disagree": 0}, "on_each_pair's_order": {"agree": 1, "disagree": 0}, "mean_difference": 0.25, "mean_absolute_difference_as_percent_of_the_mean_size": 2.8, "mean_absolute_difference_in_changes_between_members_as_percent_of_their_mean_size": 8.3}}}]}